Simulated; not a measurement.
{"formula": "Ca6Pb2NCl", "space_group": "Fm-3m", "property": "Bader charges", "method": {"name": "r²SCAN+rVV10, with Bader's analysis of the density", "program": "our DFT code", "known_error": "In our tests on over 100 crystals, our DFT code's and VASP's mean charges of an element differed by 0.01 e in the median, and by about 0.3 e at most, in perchlorates, where our DFT code's match a calculation with all the electrons."}, "notes": ["A Bader charge is not an oxidation state: in a salt it's usually smaller, and in an alloy it also counts how the atoms share the space.", "Our own script averages the atoms' charges, and gives any maximum of the density on a bond between two like atoms of a non-metal or metalloid to those atoms.", "The values leave out spin–orbit coupling.", "The remaining notes are on the crystal's structure and ground state.", "Without spin–orbit coupling, the gap in r²SCAN+rVV10 of a compound of Pb, Bi or Po can be far wider than the real one, as it is in PbTe and Bi₂Te₃.", "With spin–orbit coupling a gap in r²SCAN+rVV10 is usually too narrow, so it needn't be nearer the real one than the gap without."], "structure": {"cell": {"a": 10.133}, "sites": [["Ca", "24e", 0.2317, 0, 0], ["Pb", "8c", 0.25, 0.25, 0.25], ["N", "4a", 0, 0, 0], ["Cl", "4b", 0.5, 0.5, 0.5]], "relaxed_in": "r²SCAN+rVV10", "starting_structure": "a calculated one from the Alexandria database"}, "values": {"mean_charges_e": {"Ca": 1.34, "Pb": -2.49, "N": -2.05, "Cl": -1.0}, "mean_basin_volumes_Å3": {"Ca": 15.4, "Pb": 61.4, "N": 18.6, "Cl": 26.2}}, "ground_state": {"method": "r²SCAN+rVV10", "program": "our DFT code", "energy_above_hull_meV_per_atom": 4, "magnetic_order": "none"}, "run_times": {"this_property": ["Our DFT code, r²SCAN+rVV10 single point with Bader charges (10 atoms, 6×6×6 k-mesh): 26 s on 4 vCPUs (Intel Xeon)."]}}